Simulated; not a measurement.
{"formula": "CaTa2O6", "space_group": "P-31m", "property": "refractive index and optical absorption", "method": {"name": "r²SCAN by independent particles, moved to HSE06's gap, without excitons, local fields, phonons or spin–orbit coupling", "program": "dft", "known_error": "In our tests on 54 crystals with direct gaps over 1.2 eV, it missed the refractive index measured below the gap by 3% on average, while Abbe numbers were about a quarter too high, and absorption near the edge was often only half the measured."}, "notes": ["The onsets share the error of HSE06's gap. In our tests on 35 oxides of early transition metals to which it gave over 4 eV, HSE06's gap was always wider than the measured one, mostly an edge of absorption, by 1.0 eV on average.", "The remaining notes are on the crystal's structure and ground state.", "In a wide-gap oxide of Ti, V, Nb, Ta, Mo or W, the gap in r²SCAN is typically 0 to 15% below the measured edge of absorption, by our tests."], "structure": {"cell": {"a": 5.277, "c": 4.96}, "sites": [["Ca", "1a", 0, 0, 0], ["Ta", "2d", "1/3", "2/3", 0.5], ["O", "6k", 0.37, 0, 0.283]], "relaxed_in": "r²SCAN", "starting_structure": "a calculated one from the Alexandria database"}, "values": {"refractive_index_at_long_wavelengths": 1.98, "electronic_permittivity": 3.91, "refractive_index_at_589_nm": 2.02, "refractive_index_at_589_nm_by_polarisation": {"across c": 2.06, "along c": 1.92}, "birefringence_at_long_wavelengths": 0.135, "birefringence_at_589_nm": 0.146, "abbe_number": 37, "onset_of_direct_absorption_at_1_per_μm_eV": 5.91, "onset_above_band_gap_eV": 0.05, "onset_of_direct_absorption_at_10_per_μm_eV": 6.15, "direct_absorption_at_589_nm_per_μm": 0, "efficiency_of_an_ideal_solar_cell_0.5_μm_thick_by_direct_absorption_percent": 0.0}, "ground_state": {"method": "r²SCAN", "program": "dft", "energy_above_hull_meV_per_atom": 46, "magnetic_order": "none"}, "notes_on_the_results": {"notes": ["Every transition is moved up by 1.11 eV, which makes the least direct gap 5.87 eV, as in HSE06. The band gap in HSE06 is 5.85 eV, and without phonons nothing is absorbed between the two.", "The transition across r²SCAN's least direct gap, at M, is weak: its Kane energy 2|p|²/m is 0.24 eV, as a mean over polarisations (0.18 across c and 0.34 along c). The first transition at that point whose mean Kane energy is 1 eV or more lies 0.50 eV higher.", "The polarisations' onsets lie close together: their spread, from where one reaches 1 per μm to where all do, is 0.07 eV.", "Up to 13 eV, the mean ε₂, smoothed, has 5 peaks, of which the lowest in energy and the most prominent are 8.1 at 7.0 eV, 4.7 at 9.8 eV, 4.7 at 11.6 eV and 5.7 at 12.9 eV.", "The remaining notes are on the crystal's structure and ground state.", "The crystal lies 46 meV per atom above another structure of this formula, a measured one (COD 9012587) in space group Pnma."]}, "run_times": {"this_property": ["HSE06 single point with band energies (9 atoms, 4×4×4 k-mesh, bands at 2 k-points): 21 s on 16 vCPUs (Intel Xeon).", "r²SCAN single point with independent-particle optics, 2 runs (9 atoms, 150 k-points): 10 s (1 k-point for the optics, 33 empty bands) and 2.1 min (42 empty bands) on 4 vCPUs (AMD EPYC).", "Together these used 15 vCPU-minutes."]}}